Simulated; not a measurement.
{"formula": "Ba(O2)F", "space_group": "Cm", "property": "relaxed structure and formation energy", "method": {"name": "r²SCAN", "program": "dft", "known_error": "On oxides and halides in our tests, it missed measured formation enthalpies by 0.07 eV per atom and volumes by 1% on average. Its competing phases and elements may have used any of our builds. Put on one zero, their energies agreed within 0.13 meV per atom in nine of ten, but about one magnetic run in fifty ended in another state."}, "notes": ["A learned potential took the relaxation's first steps, and DFT finished it. No distortion of lower symmetry was looked for, except any that an order of spins or orbitals brings, so the crystal may be unstable against one.", "The hull is built from a list of measured and predicted phases of these elements, in the same method. Most of those were relaxed by a learned potential and then loosely by DFT, which in a few left the potential's cell as it was.", "A label such as O1 counts that element's sites, in the structure's order.", "The formation energy is relative to bcc Ba, O₂ molecules and F₂ molecules.", "Our list of phases has no other structure of this formula, so none was compared.", "Where the moments lie on non-metals, the gap in r²SCAN can be far narrower than a hybrid functional's.", "r²SCAN can choose the wrong magnetic order, or give one to a crystal that really has none."], "caution": "Some of these results are doubtful; see the notes after them.", "structure": {"cell": {"a": 7.218, "b": 4.502, "c": 4.446, "beta": 111.68}, "sites": [["Ba", "2a", 0, 0, 0], ["O", "2a", 0.2473, 0, 0.6476], ["O", "2a", 0.377, 0, 0.4992], ["F", "2a", 0.6898, 0, 0.1521]], "relaxed_in": "r²SCAN", "before_relaxation": {"source": "a calculated one from the Alexandria database", "space_group": "R3m", "cell": {"a": 4.854, "c": 9.77}, "sites": [["Ba", "3a", 0, 0, 0], ["O", "3a", 0, 0, 0.2816], ["O", "3a", 0, 0, 0.4198], ["F", "3a", 0, 0, 0.7337]]}}, "values": {"formation_energy_eV_per_atom": -2.264, "energy_above_hull_meV_per_atom": 95, "cohesive_energy_eV_per_atom": 4.41, "band_gap_eV": 0.39, "gap_is_direct": false, "least_direct_gap_eV": 0.47, "density_g_per_cm3": 4.66, "volume_Å3_per_atom": 16.78, "magnetic_order": "ferromagnetic", "kind_of_order_is_decided_in_this_method": false, "net_moment_μB_per_formula_unit": 1.0, "dimensions_of_bonding": 3, "is_polar": true, "nearest_neighbours_Å": {"O–O": 1.33, "Ba–F": 2.57}, "neighbours": {"Ba": "3 F (1 at 2.57 and 2 at 2.59 Å) and 7 O at 2.77 to 3.06 Å [2 more O at 3.50 Å]", "O1": "1 O at 1.33 Å and 4 Ba (1 at 2.77, 1 at 2.78 and 2 at 2.96 Å)", "O2": "1 O at 1.33 Å and 3 Ba (1 at 2.81 and 2 at 3.06 Å)", "F": "3 Ba (1 at 2.57 and 2 at 2.59 Å)"}, "lowest_mixture_of_other_formulas": [{"formula": "BaF2", "space_group": "Fm-3m", "share_of_atoms": 0.375, "formation_energy_eV_per_atom": -4.183, "structure_is_from": "the Materials Project"}, {"formula": "BaO2", "space_group": "I4/mmm", "share_of_atoms": 0.375, "formation_energy_eV_per_atom": -2.087, "structure_is_from": "the Materials Project"}, {"formula": "O2", "space_group": "C2/m", "share_of_atoms": 0.25, "formation_energy_eV_per_atom": -0.028, "structure_is_from": "the Materials Project"}], "energy_above_that_mixture_meV_per_atom": 95}, "notes_on_the_results": {"notes": ["The crystal's relaxation began in space group R3m with 4 atoms in the primitive cell, and didn't keep that symmetry.", "Through its 7 O and 3 F, Ba shares faces with 2 Ba, edges with 8 Ba, and corners with 2 Ba.", "The magnetic order is undecided, since the lowest states are too close to rank with confidence.", "The gap depends on the order: in r²SCAN and on the same k-points, another state, with opposed spins and no net moment, has a gap that is 0.18 eV wider.", "The band gap is indirect, from a point near k = (0.82, 0, −0.57) to the zone-boundary point k = (0, 0, 0.5). Both edges of the gap belong to the minority spin. The least direct gap within one spin lies at the zone-boundary point k = (0, 0, 0.5). Here k is in the reciprocal axes of the conventional cell."]}, "run_times": {"relaxation_and_ground_state": ["The learned potential PET-MAD, first guess at the structure, which DFT may not use (4 atoms): 13 s on 4 vCPUs (Intel Xeon).", "r²SCAN single point, 12 runs: from 4 s (4 atoms, 7×7×7 k-mesh, light settings) to 19 s (8 atoms, 200 k-points, spin-polarised, light settings) on 4 vCPUs (AMD EPYC), summing to 2.1 min.", "r²SCAN single point, 3 runs (8 atoms, 2,048 k-points, spin-polarised): 39 to 48 s each on 16 vCPUs (AMD EPYC), summing to 2.1 min.", "r²SCAN relaxation (4 atoms, 676 k-points, spin-polarised, 6 steps): 17 s on 4 vCPUs (AMD EPYC).", "r²SCAN relaxation, 5 runs (spin-polarised): from 8 s (8 atoms, 150 k-points, 2 steps) to 27 s (8 atoms, 324 k-points, 9 steps) on 16 vCPUs (AMD EPYC), summing to 74 s.", "r²SCAN single point with band energies (4 atoms, 576 k-points, bands at 482 k-points, spin-polarised): 20 s on 16 vCPUs (AMD EPYC).", "r²SCAN single point with band energies (4 atoms, 576 k-points, bands at 26 k-points, spin-polarised): 20 s on 4 vCPUs (AMD EPYC).", "Together these used 71 vCPU-minutes."]}}